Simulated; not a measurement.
{"formula": "Y10Ge3As3", "space_group": "P-62m", "property": "electric field gradients and quadrupole couplings", "method": {"name": "r²SCAN", "program": "dft", "known_error": "In our tests on 74 crystals, 83 quadrupole couplings of various elements lay typically 10% from the measured ones, and within 25% four times in five, though small ones can be far off."}, "notes": ["The gradients are for atoms at rest. Vzz is the tensor's principal value of largest size. A coupling is the size of eQVzz/h, for the isotope's tabulated quadrupole moment Q (Stone, IAEA, INDC(NDS)-0833, 2021). A site's number counts its element's sites in the structure's order."], "caution": "Some of these results are doubtful; see the notes after them.", "values": {"sites": {"Y1": {"Vzz_1e21_V_per_m2": -8.31, "asymmetry": 0.95}, "Y2": {"Vzz_1e21_V_per_m2": -4.72, "asymmetry": 0.58}, "Y3": {"Vzz_1e21_V_per_m2": 3.47, "asymmetry": 0.0}, "Ge": {"Vzz_1e21_V_per_m2": 6.35, "asymmetry": 0.01, "isotope": "73Ge", "quadrupole_coupling_size_MHz": 30.1, "highest_NQR_line_MHz": 5.02}, "As": {"Vzz_1e21_V_per_m2": 5.38, "asymmetry": 0.26, "Vzz_axis": "along c", "isotope": "75As", "quadrupole_coupling_size_MHz": 40.5, "highest_NQR_line_MHz": 20.5}}}, "structure": {"cell": {"a": 8.493, "c": 6.296}, "sites": [["Y", "3f", 0.2459, 0, 0], ["Y", "3g", 0.7535, 0, 0.5], ["Y", "4h", "1/3", "2/3", 0.2506], ["Ge", "3f", 0.6101, 0, 0], ["As", "3g", 0.3874, 0, 0.5]], "relaxed_in": "r²SCAN", "starting_structure": "a guess, made by putting other elements into a structure that a learned potential had relaxed, and scaling its cell"}, "ground_state": {"method": "r²SCAN", "program": "dft", "energy_above_hull_meV_per_atom": 49, "magnetic_order": "none"}, "notes_on_the_results": {"notes": ["By Löwdin's projections, As's p orbital along the axis of Vzz holds 1.29 electrons, and the two across it 1.33 each on average. These counts move charge from anions to cations, so they compare only between sites with like neighbours, and to about 0.03 electron. In our tests an imbalance of under 0.2 electron followed the gradient poorly.", "At Y1, Y2, Y3 and Ge, a coarser mesh of k-points may change the gradient by up to a quarter, or by 0.04 × 10²¹ V/m² where it is small.", "Where the asymmetry is near 1, Vzz's sign and axis say little."]}, "run_times": {"this_property": ["r²SCAN single point with electric field gradients (16 atoms, 640 k-points): 43 s on 16 vCPUs (Intel Xeon).", "r²SCAN single point with electric field gradients (16 atoms, 288 k-points): 1.9 min on 4 vCPUs (Intel Xeon).", "r²SCAN single point (16 atoms, 288 k-points): 2.7 min on 4 vCPUs (Intel Xeon).", "Together these used 30 vCPU-minutes."]}}